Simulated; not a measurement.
{"formula": "RbMgF3", "space_group": "P6_3/mmc", "property": "spin–orbit splittings at the band edges", "method": {"name": "r²SCAN with spin–orbit coupling", "program": "dft", "known_error": "In our tests on 11 semiconductors with no atom heavier than tellurium, r²SCAN's split-off energies were typically 5% under the measured ones (in Carrier and Wei, arXiv:cond-mat/0403409), while its gaps are usually too narrow, and its spin splittings have had only one test against measurement (Sakano et al., arXiv:1205.3005)."}, "notes": ["The bands, and so the gap, were made self-consistent with spin–orbit coupling, with no atom moved.", "The crystal has an inversion, which with time reversal keeps every level twofold, so no band's spins are split.", "The remaining notes are on the crystal's structure and ground state.", "The gap of a halide in r²SCAN is typically 25 to 35% too narrow, by our tests."], "structure": {"cell": {"a": 5.827, "c": 14.191}, "sites": [["Rb", "2b", 0, 0, 0.25], ["Rb", "4f", "1/3", "2/3", 0.0977], ["Mg", "2a", 0, 0, 0], ["Mg", "4f", "1/3", "2/3", 0.6528], ["F", "6h", 0.5202, 0.0404, 0.25], ["F", "12k", 0.1659, 0.3318, 0.5797]], "relaxed_in": "r²SCAN", "starting_structure": "a calculated one from the Materials Project"}, "values": {"r²SCAN_gap_without_the_coupling_eV": 8.0, "r²SCAN_gap_with_the_coupling_eV": 8.0, "valence_top_at": "Γ", "conduction_bottom_at": "Γ", "valence_spin_splitting_meV": 0, "valence_spin_splitting_coefficient_α_eV_Å": 0, "conduction_spin_splitting_meV": 0, "conduction_spin_splitting_coefficient_α_eV_Å": 0}, "ground_state": {"method": "r²SCAN", "program": "dft", "energy_above_hull_meV_per_atom": 0, "magnetic_order": "none"}, "notes_on_the_results": {"notes": ["Without the coupling, neither edge is a threefold level that lies clear of the other bands, so no split-off energy is given."]}, "run_times": {"this_property": ["r²SCAN+SOC single point with band energies (30 atoms, 32 k-points, with a search for the band edges over many further k-points): 16 s on 16 vCPUs (AMD EPYC)."]}}